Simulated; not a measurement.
{"formula": "Hf3TiO8", "space_group": "I-42m", "property": "doping limits", "method": {"name": "r²SCAN supercells of the charged native defects, at one k-point, corrected for their size, and set against HSE06's band edges", "program": "VASP 6.6.1, with our DFT code for the band edges and the permittivity, and pydefect 0.10.1 for the correction", "known_error": "Where two crystals' limits differed by 0.75 eV or more, the one with the lower value had reached the higher measured carrier density in 26 of 26 p-type pairs, mostly against three oxides, and 36 of 47 n-type ones, and in wide gaps the limits can be too hopeful by 0.7 eV or more."}, "notes": ["The limits are from vacancies of Hf, Ti and O; the vacancy of a whole TiO₄ ion; interstitial Hf, Ti and O; the antisites O on Hf, O on Ti, Hf on O and Ti on O. Net charges are in brackets, with any spin. With its electrons paired, each is taken at its usual charges, or, if it has none, at growing charges of both signs, up to one that is too great for it, and beyond 4 only as far as its ions' full charges lead. Unpaired electrons are tried where one of those states has a level for them. A listed state needn't be the defect's stable one anywhere in the gap, and at a high charge may include carriers that the host traps beside it. No molecular ion was calculated as an interstitial. The supercell has 60 atoms, and its images lie 9.5 Å apart. There, at one mean-value k-point, away from Γ, VASP relaxed 99 defect structures with PBEsol, and then, with r²SCAN, each defect's best at each charge that it held. A relaxation stops, often at its first step in the second functional, once it is predicted to gain under 4 meV more in the first or 8 meV in the second, and that gain is counted. One that runs out of steps may have up to 50 meV left. The size correction (after Kumagai and Oba) uses a static permittivity of 17 to 56 by axis.", "A limit is the Fermi level at which the first of these native defects costs nothing, and says nothing of whether a dopant dissolves or is shallow.", "The remaining notes are on the crystal's structure and ground state.", "In a wide-gap oxide of Ti, V, Nb, Ta, Mo or W, the gap in r²SCAN is typically 0 to 15% below the measured edge of absorption, by our tests."], "caution": "Some of these results are doubtful; see the notes after them.", "structure": {"cell": {"a": 5.012, "c": 10.408}, "sites": [["Hf", "2a", 0, 0, 0], ["Hf", "4d", 0, 0.5, 0.25], ["Ti", "2b", 0, 0, 0.5], ["O", "8i", 0.208, 0.208, 0.1572], ["O", "8i", 0.2238, 0.2238, 0.4084]], "relaxed_in": "r²SCAN", "starting_structure": "an ordered model of a disordered alloy, made by putting other elements into a structure from the Materials Project or the Crystallography Open Database and relaxing it with the learned potential PET-OMat"}, "values": {"host_band_gap_eV": 5.16, "p_type_limit_above_valence_band_eV": 1.83, "n_type_limit_below_conduction_band_eV": 0.77, "growth_for_these_limits": "the best for each doping", "are_only_lower_bounds": true}, "ground_state": {"method": "r²SCAN", "program": "our DFT code", "energy_above_hull_meV_per_atom": 35, "magnetic_order": "none"}, "repeats": [{"of": "the study of doping limits", "report": ["With r²SCAN, our DFT code recomputed the defects that set a limit in VASP, or come within 0.15 eV of that, on VASP's structures, with its own PAW files and elemental energies. The conditions of growth, the permittivity and HSE06's shift of the band edges weren't recomputed. Our DFT code's orbitals weren't examined, so VASP's runs decide which states count, and which of them move with a band edge. VASP's values are in brackets. Counted from its band edge into the gap, the p-type limit is 1.83 eV (1.83) and the n-type limit is 0.81 eV (0.77)."], "run_times": {"this_calculation": ["Our DFT code, r²SCAN single point, 3 runs (1 k-point): from 22 s (55 atoms, charged cell) to 27 s (60 atoms) on 4 vCPUs (AMD EPYC), summing to 71 s.", "pydefect, finite-size charge corrections, 2 runs: 2 s each on 4 vCPUs (AMD EPYC).", "Together these used 5.0 vCPU-minutes."]}}], "notes_on_the_results": {"notes": ["Aligned by the mean electrostatic potential, HSE06's valence-band top lies 0.67 eV below r²SCAN's, and its conduction-band bottom 0.64 eV above r²SCAN's, whose gap is 3.84 eV with the supercell's settings. These values leave out spin–orbit coupling, which hardly changes the ground state's gap. HSE06 can make a gap this wide too narrow, and both limits too hopeful. In our tests the limits were up to 0.7 eV too hopeful in main-group oxides and nitrides, and the gaps fell shortest in salts, while those of titanates and a tantalate were about right. The chemical potentials are bounded by the crystal's competing phases, calculated in our DFT code with r²SCAN at 0 K, and by O₂ at 1000 K and 1 bar, with free energies from CODATA and the NIST-JANAF tables. Any lower form of its own formula is ignored. These energies put the crystal 35 meV per atom above its competing phases of other formulas, so it is taken as level with them, which narrows the chemical potentials' range or fixes them.", "p-type limit: 1.83 eV, counted from the valence-band top into the gap. With the Fermi level there, the TiO₄ vacancy (4+) costs nothing. This is with chemical potentials, counted from the elements at 0 K, of −9.21 eV for Hf, −7.78 eV for Ti and −1.10 eV for O, in equilibrium with O₂ gas at 1000 K and 1 bar, solid HfO₂ from the Materials Project and solid TiO₂ from the Materials Project.", "In that growth, with the Fermi level at the valence-band top, the formation energies, in the order in which the donors would pin it, are −7.31 eV for the TiO₄ vacancy (4+), −3.12 eV for the O vacancy (2+), −7.37 eV for the TiO₄ vacancy (5+, spin 1/2), −5.23 eV for interstitial Ti (4+), −5.10 eV for interstitial Hf (4+), −7.14 eV for Ti on O (6+), −5.93 eV for interstitial Ti (5+, spin 1/2), −5.60 eV for interstitial Hf (5+, spin 1/2), −5.90 eV for Hf on O (6+), −4.44 eV for Ti on O (5+, spin 1/2), −3.06 eV for Hf on O (5+, spin 1/2), −1.29 eV for Ti on O (4+, spin 1), 0.62 eV for Hf on O (4+), 1.77 eV for O on Ti (5+, spin 3/2), 2.56 eV for O on Ti (4+, spin 1), 2.29 eV for Ti on O (3+, spin 1/2), 3.37 eV for O on Ti (3+, spin 1/2), 4.31 eV for Hf on O (3+, spin 1/2), 4.50 eV for O on Ti (2+), 5.30 eV for O on Hf (2+), 6.04 eV for Ti on O (2+), 8.12 eV for Hf on O (2+) and 6.02 eV for O on Hf (+, spin 1/2). For interstitial Ti (3+) there is only a rough estimate from PBEsol, by which it would pin the Fermi level later. Around the TiO₄ vacancy (4+), its 12 nearest Hf (at first 3.54 to 3.61 Å away) move by up to 0.2 Å outwards, counted from where the ion's middle was.", "n-type limit: 0.77 eV, counted from the conduction-band bottom into the gap. With the Fermi level there, the Hf vacancy (4−) costs nothing. This is with chemical potentials, counted from the elements at 0 K, of −3.40 eV for Hf, −1.98 eV for Ti and −4.00 eV for O, in equilibrium with solid HfO₂ from the Materials Project, solid TiO₂ from the Materials Project and solid Ti₅O₉.", "In that growth, with the Fermi level at the conduction-band bottom, the formation energies, in the order in which the acceptors would pin it, are −3.08 eV for the Hf vacancy (4−), −3.29 eV for O on Hf (6−), −1.58 eV for the Ti vacancy (4−), −1.81 eV for O on Ti (6−), −0.22 eV for O on Hf (5−, spin 1/2), 0.19 eV for interstitial O (3−, spin 1/2), 0.31 eV for interstitial O (2−), 2.03 eV for the Ti vacancy (3−, spin 1/2), 3.13 eV for O on Hf (4−), 3.82 eV for O on Ti (4−), 5.82 eV for O on Hf (3−, spin 1/2), 6.63 eV for O on Ti (3−, spin 1/2), 3.25 eV for interstitial O (−, spin 1/2), 8.87 eV for O on Ti (2−), 9.44 eV for O on Hf (2−), 12.23 eV for O on Ti (−, spin 1/2) and 13.11 eV for O on Hf (−, spin 1/2). For O on Ti (5−), Ti on O (2−) and Ti on O (4−) there is only a rough estimate from PBEsol, by which each would pin the Fermi level later. Around the Hf vacancy (4−), its 8 nearest O (at first 2.19 Å away) move about 0.25 Å outwards.", "O on Hf (4+) and O on Hf (3+) are left out, since each doesn't hold that charge here, and takes electrons from the valence band or from distant atoms. The O vacancy (+), the Hf vacancy (5−), O on Hf (7−), Hf on O (2−) and Hf on O (−) are left out, since each doesn't hold that charge here, and gives electrons to the conduction band or to distant atoms. Whether a defect holds a charge was tested only in PBEsol or r²SCAN, so a state that is left out might be held with the Fermi level between r²SCAN's band edge and HSE06's. Ti on Hf wasn't calculated, being neutral at the ions' usual charges. But such an added ion may take another charge, so a limit may be too hopeful. One of the runs for Hf on O (2−) gave no usable energy, so a cheaper form may have been missed. A hole or an electron in a wide orbital that is made of a band's own states is taken to move with that band's edge from r²SCAN to HSE06. The formation energies above include that change, which is 0.67 eV for the TiO₄ vacancy (5+, spin 1/2) and 0.64 eV for interstitial O (3−, spin 1/2).", "A self-trapped electron in the perfect crystal, which isn't counted here, costs nothing with the Fermi level 0.86 eV below the conduction-band bottom, so by this method it pins the Fermi level there first."]}, "run_times": {"this_property": ["Our DFT code, HSE06 single point with band energies (12 atoms, 75 k-points, bands at 5 k-points): 58 s on 16 vCPUs (AMD EPYC).", "Our DFT code, r²SCAN single point with band energies (12 atoms, 147 k-points, bands at 4 k-points): 11 s on 4 vCPUs (AMD EPYC).", "Our DFT code, r²SCAN DFPT Γ-point phonons, permittivity and Born charges with their ground state (12 atoms, 75 k-points, 75-point k-mesh for the density and further k-points of its own for the field's response): 20 s on 16 vCPUs (AMD EPYC).", "Our DFT code, r²SCAN DFPT Γ-point phonons with their ground state (12 atoms, 288 k-points): 49 s on 16 vCPUs (AMD EPYC).", "pydefect, finite-size charge corrections, 141 runs: 1 to 3 s each on 4 vCPUs, summing to 5.1 min.", "Its runs, timed or not, include those on the perfect crystal, and any on an element, but not those behind its hull of competing phases."]}}